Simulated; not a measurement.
{"formula": "SrLaMo2O8", "space_group": "I-4", "property": "band gap and magnetic moments under pressure", "method": {"name": "r²SCAN+U (U = 2.7 eV on Mo), from cells of slightly less and more volume with the shape and atoms relaxed, at 0 K", "program": "dft", "known_error": "In our tests of r²SCAN on nine mostly stiff crystals without moments, the gap's dE/d ln V was on average 1.0 eV from the measured one and its dE/dP 7 meV per GPa, though a soft crystal's error per GPa can be many times that, and those tests say nothing of a magnet's slopes."}, "notes": ["The remaining notes are on the crystal's structure and ground state.", "The gap in r²SCAN+U may be too narrow, but a U on Mo or W can also open a gap in a crystal that is really a metal.", "r²SCAN+U can choose the wrong magnetic order, or give one to a crystal that really has none.", "A U can give moments to a compound with one d electron that really has none, as it does the metal SrVO₃, and VO₂, whose ions really pair."], "caution": "Some of these results are doubtful; see the notes after them.", "structure": {"cell": {"a": 5.398, "c": 11.857}, "sites": [["Sr", "2a", 0, 0, 0], ["La", "2c", 0, 0.5, 0.25], ["Mo", "2b", 0, 0, 0.5], ["Mo", "2d", 0, 0.5, 0.75], ["O", "8g", 0.1452, 0.2345, 0.4184], ["O", "8g", 0.1585, 0.7513, 0.8269]], "relaxed_in": "r²SCAN+U (U = 2.7 eV on Mo)", "starting_structure": "a calculated one from the Alexandria database"}, "values": {"gap_slope_with_pressure_meV_per_GPa": -10.8, "gap_slope_with_log_volume_eV": 0.99, "least_direct_gap_slope_with_log_volume_eV": 0.8, "log_moment_slope_with_log_volume": 0.08, "hydrostatic_bulk_modulus_GPa": 91.6}, "ground_state": {"method": "r²SCAN+U", "program": "dft", "energy_above_hull_meV_per_atom": 30, "band_gap_eV": 1.16, "magnetic_order": "antiferromagnetic"}, "notes_on_the_results": {"notes": ["With 2% less and more volume (steps of 0.02 in ln V), and the shape and atoms relaxed, in the same magnetic order, the pressure changes by +1.91 and −1.75 GPa, which is a bulk modulus of 91.6 GPa. Each 1% of volume changes a by 0.24% and c by 0.52%.", "The r²SCAN+U gap changes by −19 meV when squeezed and by +21 meV when stretched, so dE/d ln V is 0.99 eV and dE/dP is −10.8 meV per GPa.", "The least direct gap changes by −15 meV when squeezed and by +17 meV when stretched, so its dE/d ln V is 0.80 eV and its dE/dP is −8.8 meV per GPa.", "The integral of the spin density's size, which is 0.09 μB per atom, changes by −0.16% when squeezed and by +0.15% when stretched, so d ln m/d ln V is 0.08.", "A slope of under 1 eV in the volume is within the method's error, so even its sign is unsure."]}, "run_times": {"this_property": ["r²SCAN+U relaxation in a fixed cell, 9 runs (24 atoms, 126 k-points, spin-polarised): from 97 s (5 steps) to 3.0 min (7 steps) on 16 vCPUs (AMD EPYC), summing to 22 min.", "r²SCAN+U single point with band energies, 3 runs (24 atoms, 126 k-points, spin-polarised): from 47 s to 68 s (both of those: bands at 38 k-points) on 16 vCPUs (AMD EPYC), summing to 3.0 min.", "Together these used 6.6 vCPU-hours."]}}